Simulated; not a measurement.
{"formula": "SrAgAsO4", "space_group": "Cmcm", "property": "effective masses", "method": {"name": "r²SCAN without spin–orbit coupling or phonons, as the bare bands' conductivity masses, averaged over each edge's carriers at 300 K", "program": "The DFT code and BoltzTraP2 26.3.1", "known_error": "In our tests against HSE06 with spin–orbit coupling, r²SCAN's mean masses were 8% off for the electrons of 12 semiconductors and 13% off for the holes of nine, which were mostly too light."}, "notes": ["A carrier's mass is the harmonic mean over directions.", "The distance to the next band is the least at one k-point, among the states within 0.1 eV of the edge.", "Coordinates of k are in the reciprocal axes of the conventional cell.", "The remaining notes are on the crystal's structure and ground state.", "r²SCAN puts Cu's and Ag's filled d levels too high, so such a compound's gap is typically 0.8 to 1.5 eV too narrow, and can close."], "structure": {"cell": {"a": 6.1, "b": 9.677, "c": 7.206}, "sites": [["Ag", "4c", 0, 0.3146, 0.25], ["Sr", "4a", 0, 0, 0], ["As", "4c", 0, 0.647, 0.25], ["O", "8f", 0, 0.2521, 0.5593], ["O", "8g", 0.2231, 0.541, 0.25]], "relaxed_in": "r²SCAN", "starting_structure": "a calculated one, made by putting other elements into a structure from the Materials Project or the Crystallography Open Database and relaxing it with the learned potential PET-OMat"}, "values": {"electron_mass_mₑ": 0.38, "electron_masses_by_direction_mₑ": {"along c": 0.29, "along b": 0.43, "along a": 0.5}, "electron_density_of_states_mass_mₑ": 0.39, "effective_density_of_conduction_states_at_300_K_per_cm3": 6.1e+18, "conduction_bottom_at": "Γ", "distance_to_the_next_conduction_band_eV": 2.51, "hole_mass_mₑ": 1.7, "hole_masses_by_direction_mₑ": {"along c": 0.93, "along b": 1.7, "along a": 7.2}, "hole_density_of_states_mass_mₑ": 3.8, "effective_density_of_valence_states_at_300_K_per_cm3": 1.9e+20, "valence_top_at": "zone-boundary point k = (0, 1, 0.5)", "distance_to_the_next_valence_band_eV": 0.0}, "ground_state": {"method": "r²SCAN", "program": "dft", "energy_above_hull_meV_per_atom": 37, "magnetic_order": "none"}, "notes_on_the_results": {"notes": ["Two bands meet at the valence top."]}, "run_times": {"this_property": ["r²SCAN single point with band energies, 2 runs (14 atoms, 48 k-points): 8 s (bands at 1 k-point) and 18 s (bands at 52 k-points) on 4 vCPUs (AMD EPYC).", "r²SCAN single point with band energies, 5 runs (14 atoms, 48 k-points): from 11 s to 19 s (both of those: bands at 320 k-points) on 16 vCPUs (AMD EPYC), summing to 69 s.", "BoltzTraP2, band interpolation and Boltzmann transport (14 atoms, 3 bands, 612 irreducible k-points): 16 s on 4 vCPUs (Intel Xeon).", "Together these used 21 vCPU-minutes."]}}